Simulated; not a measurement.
{"formula": "MnAu4Sn", "space_group": "P4/mmm", "property": "Mössbauer parameters", "of": {"nucleus": "197Au"}, "method": {"name": "r²SCAN", "program": "dft", "known_error": "Those of linear gold(I) were 11 to 38% too small, and those of square-planar gold(III) up to 1.9 mm/s off, most of all where the measured one is near zero. These runs use the DFT code's usual PAW data, as the ground state did."}, "notes": ["The hyperfine field rests on the calculated magnetic order, leaves out its orbital and dipolar parts, which can be as large, and isn't given as a value. It has hardly been tested at this nucleus, and may be several times off.", "Spin–orbit coupling is left out, which can move the gradients at and beside Au and Sn. In our tests it moved some heavy elements' by next to nothing, and Bi's in Bi₂Se₃ by over half.", "The gradients are those of the magnetic state, whose order, uneven filling of the orbitals or slight distortion can give a site a gradient or an asymmetry that the structure's symmetry forbids.", "The remaining notes are on the crystal's structure and ground state.", "r²SCAN can give a metal moments that are too large, or that the real one lacks, and can choose the wrong order."], "values": {"sites": {"Au1": {"isomer_shift_mm_per_s": null, "quadrupole_splitting_mm_per_s": -1.01, "Vzz_1e21_V_per_m2": -9.56, "asymmetry": 0, "Vzz_axis": "along c (along its bonds to Au and Mn)", "contact_hyperfine_field_T": null}, "Au2": {"isomer_shift_mm_per_s": null, "quadrupole_splitting_mm_per_s": -1.01, "Vzz_1e21_V_per_m2": -9.53, "asymmetry": 0, "Vzz_axis": "along c (along its bonds to Au and Sn)", "contact_hyperfine_field_T": null}}}, "structure": {"cell": {"a": 3.591, "c": 8.58}, "sites": [["Mn", "1a", 0, 0, 0], ["Au", "2g", 0, 0, 0.3228], ["Au", "2h", 0.5, 0.5, 0.1583], ["Sn", "1d", 0.5, 0.5, 0.5]], "relaxed_in": "r²SCAN", "starting_structure": "a calculated one from the Alexandria database"}, "ground_state": {"method": "r²SCAN", "program": "dft", "energy_above_hull_meV_per_atom": 59, "magnetic_order": "antiferromagnetic"}, "notes_on_the_results": {"notes": ["The parameters are for atoms at rest. Velocities are for the γ ray of 77.3 keV. The splitting has the sign of eQVzz, for the ground level's tabulated quadrupole moment Q of +547 mb (Stone, IAEA, INDC(NDS)-0833, 2021). A site's number counts its element's sites in the structure's order.", "At Au1 the isomer shift comes out as +2.08 mm/s.", "At Au1 the calculation gives a contact hyperfine field of size 43.3 T.", "At Au2 the isomer shift comes out as +1.59 mm/s.", "At Au2 the calculation gives a contact hyperfine field of size 115.0 T.", "By Löwdin's projections in the DFT code, Au1's d orbitals hold 9.70 electrons, and dxy + dx²−y² − (dxz + dyz)/2 − dz² is +0.02, with z along the axis of Vzz; Au2's d orbitals hold 9.73 electrons, and dxy + dx²−y² − (dxz + dyz)/2 − dz² is +0.04, with z along the axis of Vzz. These counts move charge from anions to cations, so they compare only between sites with like neighbours, and to about 0.03 electron. A positive imbalance makes Vzz more positive, but uneven p orbitals, which aren't counted, often outweigh it.", "The isomer shift is against a source in Pt, from the density at the nucleus by a straight line that is fitted to the measured shifts of 12 sites. It misses those by nearly a fifth of their range, so the shift isn't given as a value."]}, "run_times": {"this_property": ["r²SCAN single point with electric field gradients (12 atoms, 900 k-points, spin-polarised): 34 s on 16 vCPUs (Intel Xeon).", "r²SCAN single point with electric field gradients on a coarser k-mesh as a check (12 atoms, 392 k-points, spin-polarised): 65 s on 4 vCPUs (Intel Xeon).", "r²SCAN single point (12 atoms, 392 k-points, spin-polarised): 28 s on 16 vCPUs (AMD EPYC).", "Together these used 21 vCPU-minutes."]}}